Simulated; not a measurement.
{"pair": "Ca–Ge", "atomic_numbers": [20, 32], "series": ["Short-range repulsion between Ca and another atom", "Short-range repulsion between Ge and another atom"], "about": "The energy of two neutral atoms as they're pushed together, over that of the separate atoms in the same method. It sets how an ion scatters and slows in plasma etching, sputtering and implantation. Each value is that of the lowest electronic state found with the nuclei at rest. A real collision can be too fast to stay in that state, and can eject electrons, and in a solid the neighbours change the last few eV.", "method": "All-electron calculations in PySCF, spin-unrestricted, with scalar relativity (spin-free X2C), Gaussian nuclei, density fitting and no spin–orbit coupling. The basis is Dyall's uncontracted all-electron triple-zeta one, to which we added even-tempered diffuse functions, and d and f functions in its gaps. It has no counterpoise correction. Of the functionals, r²SCAN is the main one, and only ωB97M-V has a term for dispersion.", "search": "At each distance r²SCAN searched the spins and the numbers of filled σ, π, δ and φ orbitals, in the like double-zeta basis, with real orbitals and the symmetry C2v. It moved one electron at a time, tried the neighbouring distances' configurations and orbitals, and tried opposite spins on the two atoms. The other methods ranked up to twelve of its configurations within 2 eV of its lowest, in that basis. Its own lowest few and each of theirs were then run in the triple-zeta basis, where each method gives its lowest. They all start from r²SCAN's orbitals, so they can miss a state that it puts higher or lacks, as where Hartree–Fock would part the two spins further, or slide into another of the same symmetry. No solution's stability was tested, so one may be a saddle point, and too high. For each free atom, up to eight within 2 eV were run in every method. A d-block atom was also run from every high-spin filling of its s and d orbitals, and of their hybrids. Under about 100 eV, Hartree–Fock then made a like search of its own for the pair, and gives the lower of its two results. MP2 and CCSD(T) weren't run on that search's states.", "correlated_methods": "CCSD(T) is unrestricted MP2 in the triple-zeta basis, plus the difference between CCSD(T) and MP2 in the double-zeta one, without its highest empty orbitals. For the pair it's the lowest over the configurations that are lowest in r²SCAN, ωB97M-V or MP2. A run with an amplitude over 0.6 has broken down, and isn't counted, for the pair or for an atom. CCSD(T) also needs the same Hartree–Fock determinant in both bases. So under 100 eV it isn't given where a jump in the difference between their MP2 correlation energies suggests otherwise, as at about 0.2% of points. MP2 and CCSD(T) correlate the outer 32 of the 52 electrons, and are given only at distances where a gap still lies between those and the rest. In MP2 tests of four heavy pairs that freeze shallow shells, that raised the repulsion by up to 4% at 20 to 110 eV, and by up to 16% at a few eV.", "formulas": "ZBL, Kr–C and Molière aren't calculations of this pair. They're the general screened Coulomb formulas that simulators of sputtering and implantation use, with the last two on Firsov's screening length, as in SDTrimSP's manual (Mutzke et al., report IPP 2019-02).", "numerical_checks": "A sample of 89 pairs was searched again, about twice as widely. Atoms with open d shells are the hardest to search, and there is one such atom in 39 of those pairs, and two in 14. Of the sample's 1845 distances, the second search was over 0.05 eV lower at 5 (at worst by 0.08 eV, for Mg–La at 2.2 Å, or 4% of its energy of 2.11 eV), and the first at 4 (at worst by 0.12 eV, for Br–Zr at 2 Å, or 7.1% of its energy of -1.67 eV). At 24 test geometries of 12 pairs, a much finer grid, exact integrals on the same density, and dropping fewer nearly dependent functions each moved r²SCAN's repulsion by at most 0.004 eV, and at most 0.7%.", "lab_check": "This sort of pair hasn't been checked against measurements, which we have only for pairs of noble gases. Pairs of noble gases missed our check against 26 curves of 14 pairs, which were fitted to the scattering of fast beams between 1954 and 1974, and mostly come from one review (Leonas, Sov. Phys. Usp. 15, 266 (1973)). At the middles of those curves, from 0.4 to 78 eV, r²SCAN's closest approach is off by a mean 5.4% (the mark was 5%, the signed mean is +3.7% and the worst 13%), CCSD(T)'s by 5.4% and the ZBL formula's by 9.7%. In its changes between pairs, of a mean 0.61 Å, r²SCAN is off by 21% (the mark was a third), with the right sign in 219 of the 222 over 0.1 Å.", "free_atoms_in_r²SCAN": {"Ca": {"spin": 0, "highest_filled_level_eV": -3.83}, "Ge": {"spin": 2, "highest_filled_level_eV": -4.69}}, "energies_eV": [{"distance_Å": 0.2, "r²SCAN": 11710.5, "LDA": 11688.3, "PBE0": 11706.7, "ωB97M-V": 11712.6, "Hartree–Fock": 11724.9, "MP2": 11720.5, "CCSD(T)": 11720.8, "ZBL": 11506.8, "Kr–C": 11498.2, "Molière": 11158.5}, {"distance_Å": 0.25, "r²SCAN": 7136.8, "LDA": 7119.7, "PBE0": 7134.0, "ωB97M-V": 7138.6, "Hartree–Fock": 7145.7, "MP2": 7143.4, "CCSD(T)": 7143.2, "ZBL": 7104.7, "Kr–C": 7176.7, "Molière": 7109.8}, {"distance_Å": 0.3, "r²SCAN": 4617.1, "LDA": 4603.3, "PBE0": 4615.2, "ωB97M-V": 4619.1, "Hartree–Fock": 4624.8, "MP2": 4622.2, "CCSD(T)": 4622.1, "ZBL": 4642.4, "Kr–C": 4739.8, "Molière": 4837.3}, {"distance_Å": 0.35, "r²SCAN": 3158.1, "LDA": 3146.4, "PBE0": 3156.7, "ωB97M-V": 3160.1, "Hartree–Fock": 3165.3, "MP2": 3162.8, "CCSD(T)": 3162.7, "ZBL": 3163.7, "Kr–C": 3257.9, "Molière": 3445.4}, {"distance_Å": 0.4, "r²SCAN": 2263.0, "LDA": 2252.8, "PBE0": 2262.0, "ωB97M-V": 2265.0, "Hartree–Fock": 2270.4, "MP2": 2267.8, "CCSD(T)": 2267.8, "ZBL": 2228.0, "Kr–C": 2308.3, "Molière": 2535.7}, {"distance_Å": 0.45, "r²SCAN": 1647.6, "LDA": 1638.9, "PBE0": 1647.4, "ωB97M-V": 1650.1, "Hartree–Fock": 1656.6, "MP2": 1652.5, "CCSD(T)": 1652.9, "ZBL": 1611.1, "Kr–C": 1675.4, "Molière": 1911.2}, {"distance_Å": 0.5, "r²SCAN": 1178.5, "LDA": 1171.8, "PBE0": 1178.3, "ωB97M-V": 1180.6, "Hartree–Fock": 1183.9, "MP2": 1181.3, "CCSD(T)": 1181.7, "ZBL": 1190.7, "Kr–C": 1240.6, "Molière": 1466.3}, {"distance_Å": 0.6, "r²SCAN": 638.3, "LDA": 633.7, "PBE0": 638.6, "ωB97M-V": 640.3, "Hartree–Fock": 642.8, "MP2": 640.4, "CCSD(T)": 640.8, "ZBL": 684.6, "Kr–C": 713.9, "Molière": 896.2}, {"distance_Å": 0.7, "r²SCAN": 379.0, "LDA": 375.6, "PBE0": 379.6, "ωB97M-V": 381.1, "Hartree–Fock": 383.7, "MP2": 381.0, "CCSD(T)": 381.5, "ZBL": 414.6, "Kr–C": 432.2, "Molière": 566.8}, {"distance_Å": 0.8, "r²SCAN": 241.6, "LDA": 238.7, "PBE0": 242.3, "ωB97M-V": 243.6, "Hartree–Fock": 246.8, "MP2": 243.6, "CCSD(T)": 244.2, "ZBL": 261.0, "Kr–C": 272.0, "Molière": 366.9}, {"distance_Å": 0.9, "r²SCAN": 159.6, "LDA": 157.0, "PBE0": 160.5, "ωB97M-V": 161.4, "Hartree–Fock": 165.6, "MP2": 161.2, "CCSD(T)": 162.2, "ZBL": 169.3, "Kr–C": 176.3, "Molière": 241.5}, {"distance_Å": 1.0, "r²SCAN": 105.2, "LDA": 102.8, "PBE0": 106.0, "ωB97M-V": 106.8, "Hartree–Fock": 111.8, "MP2": 106.5, "CCSD(T)": 107.7, "ZBL": 112.5, "Kr–C": 117.0, "Molière": 161.0}, {"distance_Å": 1.1, "r²SCAN": 68.97, "LDA": 66.91, "PBE0": 69.82, "ωB97M-V": 70.44, "Hartree–Fock": 75.11, "MP2": 70.25, "CCSD(T)": 71.31, "ZBL": 76.26, "Kr–C": 78.97, "Molière": 108.4}, {"distance_Å": 1.2, "r²SCAN": 45.17, "LDA": 43.43, "PBE0": 45.98, "ωB97M-V": 46.5, "Hartree–Fock": 50.73, "MP2": 46.42, "CCSD(T)": 47.31, "ZBL": 52.64, "Kr–C": 54.08, "Molière": 73.65}, {"distance_Å": 1.3, "r²SCAN": 29.67, "LDA": 28.2, "PBE0": 30.44, "ωB97M-V": 30.88, "Hartree–Fock": 34.7, "MP2": 30.9, "CCSD(T)": 31.64, "ZBL": 36.92, "Kr–C": 37.44, "Molière": 50.38}, {"distance_Å": 1.4, "r²SCAN": 19.59, "LDA": 18.33, "PBE0": 20.33, "ωB97M-V": 20.72, "Hartree–Fock": 24.21, "MP2": 20.81, "CCSD(T)": 21.43, "ZBL": 26.28, "Kr–C": 26.15, "Molière": 34.66}, {"distance_Å": 1.5, "r²SCAN": 13.0, "LDA": 11.89, "PBE0": 13.7, "ωB97M-V": 14.06, "Hartree–Fock": 17.28, "MP2": 14.2, "CCSD(T)": 14.72, "ZBL": 18.96, "Kr–C": 18.4, "Molière": 23.97}, {"distance_Å": 1.6, "r²SCAN": 8.62, "LDA": 7.641, "PBE0": 9.286, "ωB97M-V": 9.622, "Hartree–Fock": 12.62, "MP2": 9.812, "CCSD(T)": 10.25, "ZBL": 13.85, "Kr–C": 13.02, "Molière": 16.65}, {"distance_Å": 1.8, "r²SCAN": 3.695, "LDA": 2.899, "PBE0": 4.286, "ωB97M-V": 4.586, "Hartree–Fock": 6.948, "MP2": 4.841, "CCSD(T)": 5.129, "ZBL": 7.645, "Kr–C": 6.614, "Molière": 8.127}, {"distance_Å": 2.0, "r²SCAN": 1.191, "LDA": 0.695, "PBE0": 1.744, "ωB97M-V": 2.235, "Hartree–Fock": 3.528, "MP2": 2.465, "CCSD(T)": 2.616, "ZBL": 4.385, "Kr–C": 3.408, "Molière": 4.016}, {"distance_Å": 2.2, "r²SCAN": -0.318, "LDA": -0.702, "PBE0": 0.071, "ωB97M-V": 0.551, "Hartree–Fock": 1.049, "MP2": 0.526, "CCSD(T)": 0.631, "ZBL": 2.597, "Kr–C": 1.776, "Molière": 2.005}, {"distance_Å": 2.4, "r²SCAN": -1.377, "LDA": -1.654, "PBE0": -1.01, "ωB97M-V": -0.54, "Hartree–Fock": -0.298, "MP2": -0.594, "CCSD(T)": -0.516, "ZBL": 1.578, "Kr–C": 0.934, "Molière": 1.009}], "closest_approach": {"about": "The turning point of a head-on collision with that energy in the centre-of-mass frame, by interpolating each method's energies.", "values": [{"energy_eV": 1, "distance_Å": {"r²SCAN": 2.021, "LDA": 1.966, "PBE0": 2.079, "ωB97M-V": 2.139, "Hartree–Fock": 2.205, "MP2": 2.142, "CCSD(T)": 2.155, "ZBL": 2.591, "Kr–C": 2.379, "Molière": 2.403}, "formulas'_errors_in_%_of_r²SCAN's_distance": {"ZBL": 28.2, "Kr–C": 17.7, "Molière": 18.9}, "of_the_methods_but_Hartree–Fock": {"spread_in_%_of_r²SCAN's_distance": 9.4, "against_ZBL": "all stop the atoms closer together"}}, {"energy_eV": 3, "distance_Å": {"r²SCAN": 1.844, "LDA": 1.793, "PBE0": 1.888, "ωB97M-V": 1.925, "Hartree–Fock": 2.037, "MP2": 1.95, "CCSD(T)": 1.966, "ZBL": 2.144, "Kr–C": 2.039, "Molière": 2.084}, "formulas'_errors_in_%_of_r²SCAN's_distance": {"ZBL": 16.2, "Kr–C": 10.5, "Molière": 13.0}, "of_the_methods_but_Hartree–Fock": {"spread_in_%_of_r²SCAN's_distance": 9.4, "against_ZBL": "all stop the atoms closer together"}}, {"energy_eV": 10, "distance_Å": {"r²SCAN": 1.564, "LDA": 1.539, "PBE0": 1.581, "ωB97M-V": 1.59, "Hartree–Fock": 1.678, "MP2": 1.595, "CCSD(T)": 1.607, "ZBL": 1.708, "Kr–C": 1.677, "Molière": 1.742}, "formulas'_errors_in_%_of_r²SCAN's_distance": {"ZBL": 9.2, "Kr–C": 7.3, "Molière": 11.4}, "of_the_methods_but_Hartree–Fock": {"spread_in_%_of_r²SCAN's_distance": 4.3, "against_ZBL": "all stop the atoms closer together"}}, {"energy_eV": 30, "distance_Å": {"r²SCAN": 1.297, "LDA": 1.286, "PBE0": 1.304, "ωB97M-V": 1.307, "Hartree–Fock": 1.34, "MP2": 1.307, "CCSD(T)": 1.314, "ZBL": 1.361, "Kr–C": 1.361, "Molière": 1.439}, "formulas'_errors_in_%_of_r²SCAN's_distance": {"ZBL": 4.9, "Kr–C": 4.9, "Molière": 10.9}, "of_the_methods_but_Hartree–Fock": {"spread_in_%_of_r²SCAN's_distance": 2.2, "against_ZBL": "all stop the atoms closer together"}}, {"energy_eV": 100, "distance_Å": {"r²SCAN": 1.012, "LDA": 1.006, "PBE0": 1.014, "ωB97M-V": 1.016, "Hartree–Fock": 1.028, "MP2": 1.015, "CCSD(T)": 1.018, "ZBL": 1.03, "Kr–C": 1.039, "Molière": 1.121}, "formulas'_errors_in_%_of_r²SCAN's_distance": {"ZBL": 1.7, "Kr–C": 2.7, "Molière": 10.7}, "of_the_methods_but_Hartree–Fock": {"spread_in_%_of_r²SCAN's_distance": 1.1, "against_ZBL": "all stop the atoms closer together"}}, {"energy_eV": 300, "distance_Å": {"r²SCAN": 0.75, "LDA": 0.748, "PBE0": 0.751, "ωB97M-V": 0.752, "Hartree–Fock": 0.754, "MP2": 0.752, "CCSD(T)": 0.752, "ZBL": 0.769, "Kr–C": 0.778, "Molière": 0.848}, "formulas'_errors_in_%_of_r²SCAN's_distance": {"ZBL": 2.5, "Kr–C": 3.7, "Molière": 12.9}, "of_the_methods_but_Hartree–Fock": {"spread_in_%_of_r²SCAN's_distance": 0.6, "against_ZBL": "all stop the atoms closer together"}}, {"energy_eV": 1000, "distance_Å": {"r²SCAN": 0.525, "LDA": 0.525, "PBE0": 0.525, "ωB97M-V": 0.526, "Hartree–Fock": 0.526, "MP2": 0.526, "CCSD(T)": 0.526, "ZBL": 0.53, "Kr–C": 0.538, "Molière": 0.577}, "formulas'_errors_in_%_of_r²SCAN's_distance": {"ZBL": 0.9, "Kr–C": 2.3, "Molière": 9.8}, "of_the_methods_but_Hartree–Fock": {"spread_in_%_of_r²SCAN's_distance": 0.3, "against_ZBL": "all stop the atoms closer together"}}, {"energy_eV": 3000, "distance_Å": {"r²SCAN": 0.3574, "LDA": 0.3568, "PBE0": 0.3573, "ωB97M-V": 0.3574, "Hartree–Fock": 0.3577, "MP2": 0.3576, "CCSD(T)": 0.3576, "ZBL": 0.3573, "Kr–C": 0.3616, "Molière": 0.372}, "formulas'_errors_in_%_of_r²SCAN's_distance": {"ZBL": 0.0, "Kr–C": 1.2, "Molière": 4.1}, "of_the_methods_but_Hartree–Fock": {"spread_in_%_of_r²SCAN's_distance": 0.2, "against_ZBL": "they disagree on the sign"}}]}, "momentum_transfer_cross_section": {"about": "The classical scattering integral of 1 − cos θ over the impact area, at that energy in the centre-of-mass frame, by our own quadrature. A calculated curve counts only where it's positive, so the pair's attraction is left out. The nuclear stopping is the energy that the moving atom loses to one at rest, integrated over the impact area, and so is that area times half its loss in a head-on collision. It's for the elements' mean masses, and leaves out electronic stopping.", "values": [{"energy_eV": 100, "area_Å²": {"r²SCAN": 3.78, "LDA": 3.74, "PBE0": 3.8, "ωB97M-V": 3.81, "Hartree–Fock": 3.93, "MP2": 3.8, "CCSD(T)": 3.83, "ZBL": 3.96, "Kr–C": 4.03, "Molière": 4.62}, "formulas'_errors_in_%_of_r²SCAN's_area": {"ZBL": 4.6, "Kr–C": 6.5, "Molière": 22.1}, "nuclear_stopping": {"Ca on Ge": {"energy_in_the_laboratory_eV": 155, "eV_Å²": {"r²SCAN": 269.0, "ZBL": 281.0}}, "Ge on Ca": {"energy_in_the_laboratory_eV": 281, "eV_Å²": {"r²SCAN": 488.0, "ZBL": 510.0}}}}, {"energy_eV": 300, "area_Å²": {"r²SCAN": 2.21, "LDA": 2.2, "PBE0": 2.22, "ωB97M-V": 2.22, "Hartree–Fock": 2.25, "MP2": 2.22, "CCSD(T)": 2.23, "ZBL": 2.28, "Kr–C": 2.34, "Molière": 2.76}, "formulas'_errors_in_%_of_r²SCAN's_area": {"ZBL": 3.1, "Kr–C": 5.6, "Molière": 24.8}, "nuclear_stopping": {"Ca on Ge": {"energy_in_the_laboratory_eV": 466, "eV_Å²": {"r²SCAN": 472.0, "ZBL": 487.0}}, "Ge on Ca": {"energy_in_the_laboratory_eV": 844, "eV_Å²": {"r²SCAN": 855.0, "ZBL": 882.0}}}}, {"energy_eV": 1000, "area_Å²": {"r²SCAN": 1.09, "LDA": 1.09, "PBE0": 1.09, "ωB97M-V": 1.09, "Hartree–Fock": 1.09, "MP2": 1.09, "CCSD(T)": 1.09, "ZBL": 1.13, "Kr–C": 1.17, "Molière": 1.37}, "formulas'_errors_in_%_of_r²SCAN's_area": {"ZBL": 3.9, "Kr–C": 6.8, "Molière": 25.6}, "nuclear_stopping": {"Ca on Ge": {"energy_in_the_laboratory_eV": 1552, "eV_Å²": {"r²SCAN": 776.0, "ZBL": 807.0}}, "Ge on Ca": {"energy_in_the_laboratory_eV": 2812, "eV_Å²": {"r²SCAN": 1410.0, "ZBL": 1460.0}}}}, {"energy_eV": 3000, "area_Å²": {"r²SCAN": 0.544, "LDA": 0.543, "PBE0": 0.544, "ωB97M-V": 0.545, "Hartree–Fock": 0.545, "MP2": 0.545, "CCSD(T)": 0.545, "ZBL": 0.542, "Kr–C": 0.557, "Molière": 0.618}, "formulas'_errors_in_%_of_r²SCAN's_area": {"ZBL": -0.5, "Kr–C": 2.3, "Molière": 13.4}, "nuclear_stopping": {"Ca on Ge": {"energy_in_the_laboratory_eV": 4655, "eV_Å²": {"r²SCAN": 1160.0, "ZBL": 1160.0}}, "Ge on Ca": {"energy_in_the_laboratory_eV": 8437, "eV_Å²": {"r²SCAN": 2110.0, "ZBL": 2100.0}}}}]}, "electronic_states": {"about": "In r²SCAN. The screening is the energy as a share of the bare nuclei's repulsion. The spin is the excess of electrons with one spin over those with the other, or 2S. Where S² is well over S(S + 1), the determinant mixes several spin states, and its spin needn't be the true ground state's. Other methods' spins are given where their lowest configuration's differs. A dipole is positive if the second atom's end is. The next configuration's energy is over the lowest's, and is given only where one that was run lies within 1 eV. It has to differ in its numbers of σ, π, δ or φ electrons, or of doubly filled orbitals.", "values": [{"distance_Å": 0.2, "screening": 0.254, "electrons": "21 σ, 24 π, 7 δ", "spin": 2, "S²": 2.0, "highest_filled_level_eV": -4.12, "dipole_D": 0.38, "next_configuration_eV": 0.93, "starts_tried": 18}, {"distance_Å": 0.25, "screening": 0.194, "electrons": "22 σ, 24 π, 6 δ", "spin": 2, "S²": 2.23, "highest_filled_level_eV": -4.83, "dipole_D": -0.22, "spin_in_other_methods": {"Hartree–Fock": 4}, "next_configuration_eV": 0.26, "starts_tried": 17}, {"distance_Å": 0.3, "screening": 0.15, "electrons": "22 σ, 24 π, 6 δ", "spin": 2, "S²": 2.02, "highest_filled_level_eV": -5.25, "dipole_D": -2.24, "next_configuration_eV": 0.92, "starts_tried": 18}, {"distance_Å": 0.35, "screening": 0.12, "electrons": "22 σ, 24 π, 6 δ", "spin": 2, "S²": 2.01, "highest_filled_level_eV": -5.15, "dipole_D": -3.5, "next_configuration_eV": 0.91, "starts_tried": 18}, {"distance_Å": 0.4, "screening": 0.0982, "electrons": "22 σ, 24 π, 6 δ", "spin": 2, "S²": 2.01, "highest_filled_level_eV": -5.07, "dipole_D": -4.5, "next_configuration_eV": 0.95, "starts_tried": 22}, {"distance_Å": 0.45, "screening": 0.0805, "electrons": "23 σ, 23 π, 6 δ", "spin": 4, "S²": 6.01, "highest_filled_level_eV": -4.35, "dipole_D": -1.16, "spin_in_other_methods": {"ωB97M-V": 2}, "next_configuration_eV": 0.31, "starts_tried": 19}, {"distance_Å": 0.5, "screening": 0.0639, "electrons": "24 σ, 22 π, 6 δ", "spin": 4, "S²": 6.02, "highest_filled_level_eV": -3.15, "dipole_D": -1.49, "spin_in_other_methods": {"ωB97M-V": 2, "CCSD(T)": 2}, "next_configuration_eV": 0.26, "starts_tried": 25}, {"distance_Å": 0.6, "screening": 0.0416, "electrons": "24 σ, 22 π, 6 δ", "spin": 4, "S²": 6.01, "highest_filled_level_eV": -3.46, "dipole_D": -2.49, "starts_tried": 19}, {"distance_Å": 0.7, "screening": 0.0288, "electrons": "24 σ, 22 π, 6 δ", "spin": 4, "S²": 6.01, "highest_filled_level_eV": -3.48, "dipole_D": -2.9, "starts_tried": 17}, {"distance_Å": 0.8, "screening": 0.021, "electrons": "24 σ, 22 π, 6 δ", "spin": 4, "S²": 6.01, "highest_filled_level_eV": -3.03, "dipole_D": -3.23, "next_configuration_eV": 0.6, "starts_tried": 17}, {"distance_Å": 0.9, "screening": 0.0156, "electrons": "24 σ, 23 π, 5 δ", "spin": 2, "S²": 2.01, "highest_filled_level_eV": -3.21, "dipole_D": -5.01, "spin_in_other_methods": {"LDA": 0, "ωB97M-V": 0, "Hartree–Fock": 4, "MP2": 0, "CCSD(T)": 0}, "next_configuration_eV": 0.15, "starts_tried": 21}, {"distance_Å": 1.0, "screening": 0.0114, "electrons": "24 σ, 24 π, 4 δ", "spin": 0, "S²": 0.0, "highest_filled_level_eV": -3.76, "dipole_D": -6.07, "next_configuration_eV": 0.92, "starts_tried": 15}, {"distance_Å": 1.1, "screening": 0.00823, "electrons": "24 σ, 24 π, 4 δ", "spin": 0, "S²": 0.0, "highest_filled_level_eV": -3.73, "dipole_D": -6.21, "starts_tried": 14}, {"distance_Å": 1.2, "screening": 0.00588, "electrons": "24 σ, 24 π, 4 δ", "spin": 0, "S²": 0.0, "highest_filled_level_eV": -3.69, "dipole_D": -6.37, "starts_tried": 14}, {"distance_Å": 1.3, "screening": 0.00419, "electrons": "24 σ, 24 π, 4 δ", "spin": 0, "S²": 0.0, "highest_filled_level_eV": -3.64, "dipole_D": -6.54, "starts_tried": 14}, {"distance_Å": 1.4, "screening": 0.00298, "electrons": "24 σ, 24 π, 4 δ", "spin": 0, "S²": 0.0, "highest_filled_level_eV": -3.56, "dipole_D": -6.72, "starts_tried": 14}, {"distance_Å": 1.5, "screening": 0.00212, "electrons": "24 σ, 24 π, 4 δ", "spin": 0, "S²": 0.0, "highest_filled_level_eV": -3.47, "dipole_D": -6.9, "starts_tried": 14}, {"distance_Å": 1.6, "screening": 0.0015, "electrons": "24 σ, 24 π, 4 δ", "spin": 0, "S²": 0.0, "highest_filled_level_eV": -3.37, "dipole_D": -7.09, "starts_tried": 14}, {"distance_Å": 1.8, "screening": 0.000722, "electrons": "24 σ, 24 π, 4 δ", "spin": 0, "S²": 0.0, "highest_filled_level_eV": -3.18, "dipole_D": -7.56, "spin_in_other_methods": {"Hartree–Fock": 2}, "next_configuration_eV": 0.44, "starts_tried": 16}, {"distance_Å": 2.0, "screening": 0.000258, "electrons": "25 σ, 23 π, 4 δ", "spin": 2, "S²": 2.01, "highest_filled_level_eV": -3.48, "dipole_D": -4.74, "next_configuration_eV": 0.29, "starts_tried": 17}, {"distance_Å": 2.2, "screening": -7.6e-05, "electrons": "26 σ, 22 π, 4 δ", "spin": 2, "S²": 2.52, "highest_filled_level_eV": -3.61, "dipole_D": -2.41, "next_configuration_eV": 0.06, "starts_tried": 19}, {"distance_Å": 2.4, "screening": -0.000359, "electrons": "26 σ, 22 π, 4 δ", "spin": 2, "S²": 2.5, "highest_filled_level_eV": -3.78, "dipole_D": -3.1, "next_configuration_eV": 0.32, "starts_tried": 19}]}, "convergence_with_the_basis": [{"distance_Å": 0.35, "r²SCAN_eV": {"double_zeta": 3195.2, "triple_zeta": 3158.1, "quadruple_zeta": 3154.9}, "triple_over_quadruple_in_%": 0.1}, {"distance_Å": 0.8, "r²SCAN_eV": {"double_zeta": 246.1, "triple_zeta": 241.6, "quadruple_zeta": 241.0}, "triple_over_quadruple_in_%": 0.2}, {"distance_Å": 1.3, "r²SCAN_eV": {"double_zeta": 30.25, "triple_zeta": 29.67, "quadruple_zeta": 29.54}, "triple_over_quadruple_in_%": 0.4}, {"distance_Å": 1.8, "r²SCAN_eV": {"double_zeta": 3.922, "triple_zeta": 3.695, "quadruple_zeta": 3.662}, "triple_over_quadruple_in_%": 0.9}], "against_VASP": {"about": "How close VASP's PAW files can come. These are other runs than those above: r²SCAN without spin and with Fermi smearing of 0.3 eV, for the pair and its atoms, so that both codes treat spin and occupations alike. The values are free energies. VASP had its PBE-made files, a cubic box of 11 Å and the stated cutoff. Its error is against PySCF with all electrons, and includes those of its frozen cores, its overlapping spheres, its cutoff and its box, and that of PySCF's basis. The box's reached 3.5% in tests with Cs, at 3 eV. VASP's error is given as a percentage only where the all-electron repulsion is over 3 eV. A null is a run that didn't converge or finish, as VASP's may not where its spheres overlap far.", "values": [{"distance_Å": 0.9, "all_electrons_eV": 159.3, "VASP_eV": {"Ca_pv and Ge at 400 eV": 75.8, "Ca_sv and Ge_d at 400 eV": 167.1, "Ca_sv_GW and Ge_sv_GW at 900 eV": 209.8}, "error_in_%": {"Ca_pv and Ge at 400 eV": -52.4, "Ca_sv and Ge_d at 400 eV": 4.9, "Ca_sv_GW and Ge_sv_GW at 900 eV": 31.8}}, {"distance_Å": 1.0, "all_electrons_eV": 105.1, "VASP_eV": {"Ca_pv and Ge at 400 eV": 50.1, "Ca_sv and Ge_d at 400 eV": 103.1, "Ca_sv_GW and Ge_sv_GW at 900 eV": 123.9}, "error_in_%": {"Ca_pv and Ge at 400 eV": -52.3, "Ca_sv and Ge_d at 400 eV": -1.9, "Ca_sv_GW and Ge_sv_GW at 900 eV": 18.0}}, {"distance_Å": 1.1, "all_electrons_eV": 68.92, "VASP_eV": {"Ca_pv and Ge at 400 eV": 33.89, "Ca_sv and Ge_d at 400 eV": 66.33, "Ca_sv_GW and Ge_sv_GW at 900 eV": 74.75}, "error_in_%": {"Ca_pv and Ge at 400 eV": -50.8, "Ca_sv and Ge_d at 400 eV": -3.8, "Ca_sv_GW and Ge_sv_GW at 900 eV": 8.5}}, {"distance_Å": 1.2, "all_electrons_eV": 45.12, "VASP_eV": {"Ca_pv and Ge at 400 eV": 23.88, "Ca_sv and Ge_d at 400 eV": 43.31, "Ca_sv_GW and Ge_sv_GW at 900 eV": 46.61}, "error_in_%": {"Ca_pv and Ge at 400 eV": -47.1, "Ca_sv and Ge_d at 400 eV": -4.0, "Ca_sv_GW and Ge_sv_GW at 900 eV": 3.3}}, {"distance_Å": 1.3, "all_electrons_eV": 29.61, "VASP_eV": {"Ca_pv and Ge at 400 eV": 17.58, "Ca_sv and Ge_d at 400 eV": 28.47, "Ca_sv_GW and Ge_sv_GW at 900 eV": 30.01}, "error_in_%": {"Ca_pv and Ge at 400 eV": -40.6, "Ca_sv and Ge_d at 400 eV": -3.8, "Ca_sv_GW and Ge_sv_GW at 900 eV": 1.4}}, {"distance_Å": 1.4, "all_electrons_eV": 19.52, "VASP_eV": {"Ca_pv and Ge at 400 eV": 13.32, "Ca_sv and Ge_d at 400 eV": 18.93, "Ca_sv_GW and Ge_sv_GW at 900 eV": 19.71}, "error_in_%": {"Ca_pv and Ge at 400 eV": -31.8, "Ca_sv and Ge_d at 400 eV": -3.1, "Ca_sv_GW and Ge_sv_GW at 900 eV": 1.0}}, {"distance_Å": 1.5, "all_electrons_eV": 12.9, "VASP_eV": {"Ca_pv and Ge at 400 eV": 10.13, "Ca_sv and Ge_d at 400 eV": 12.68, "Ca_sv_GW and Ge_sv_GW at 900 eV": 13.04}, "error_in_%": {"Ca_pv and Ge at 400 eV": -21.5, "Ca_sv and Ge_d at 400 eV": -1.7, "Ca_sv_GW and Ge_sv_GW at 900 eV": 1.1}}, {"distance_Å": 1.6, "all_electrons_eV": 8.495, "VASP_eV": {"Ca_pv and Ge at 400 eV": 7.522, "Ca_sv and Ge_d at 400 eV": 8.492, "Ca_sv_GW and Ge_sv_GW at 900 eV": 8.6}, "error_in_%": {"Ca_pv and Ge at 400 eV": -11.4, "Ca_sv and Ge_d at 400 eV": 0.0, "Ca_sv_GW and Ge_sv_GW at 900 eV": 1.2}}, {"distance_Å": 1.8, "all_electrons_eV": 3.432, "VASP_eV": {"Ca_pv and Ge at 400 eV": 3.599, "Ca_sv and Ge_d at 400 eV": 3.565, "Ca_sv_GW and Ge_sv_GW at 900 eV": 3.485}, "error_in_%": {"Ca_pv and Ge at 400 eV": 4.9, "Ca_sv and Ge_d at 400 eV": 3.9, "Ca_sv_GW and Ge_sv_GW at 900 eV": 1.5}}, {"distance_Å": 2.0, "all_electrons_eV": 0.885, "VASP_eV": {"Ca_pv and Ge at 400 eV": 1.119, "Ca_sv and Ge_d at 400 eV": 0.979, "Ca_sv_GW and Ge_sv_GW at 900 eV": 0.911}}, {"distance_Å": 2.2, "all_electrons_eV": -0.536, "VASP_eV": {"Ca_pv and Ge at 400 eV": -0.363, "Ca_sv and Ge_d at 400 eV": -0.473, "Ca_sv_GW and Ge_sv_GW at 900 eV": -0.511}}]}, "run_times": ["a free atom's levels in PySCF, in r²SCAN and then Hartree–Fock, to choose its frozen core, 2 runs (1 atoms): 3 s each on 16 vCPUs (AMD EPYC).", "all-electron runs of a free atom in PySCF: a search of its configurations in r²SCAN, and then LDA, PBE0, ωB97M-V, Hartree–Fock, MP2 and CCSD(T), 2 runs (1 atoms): 25 to 30 s each on 16 vCPUs (AMD EPYC).", "all-electron runs of the pair at each distance in PySCF: a search of its configurations in r²SCAN, and then LDA, PBE0, ωB97M-V, Hartree–Fock, MP2 and CCSD(T) (2 atoms): 3,048 s on 32 vCPUs (Intel Xeon).", "a search of the pair's configurations, in all-electron Hartree–Fock in PySCF (2 atoms): 567 s on 16 vCPUs (AMD EPYC).", "all-electron r²SCAN single points without spin in PySCF, of the pair and its atoms (2 atoms): 57 s on 16 vCPUs (AMD EPYC)."]}